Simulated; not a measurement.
{"formula": "K2SmTmTe4", "space_group": "P2/m", "property": "effective masses", "method": {"name": "r²SCAN+rVV10 without spin–orbit coupling or phonons, as the bare bands' conductivity masses, averaged over each edge's carriers at 300 K", "program": "Our DFT code and BoltzTraP2 26.3.1", "known_error": "We have no test with 4f electrons in the core, and in our tests against HSE06 with spin–orbit coupling, r²SCAN's mean masses were 8% off for the electrons of 12 semiconductors and 13% off for the holes of nine, which were mostly too light."}, "notes": ["A carrier's mass is the harmonic mean over directions.", "The distance to the next band is the least at one k-point, among the states within 0.1 eV of the edge.", "Spin–orbit coupling on its heavy atoms can change the masses markedly.", "Real 4f levels, which are left out, can lie within the gap, and then take the place of a band edge.", "Spin–orbit coupling splits a degenerate valence top, and can make the holes' density-of-states mass lighter.", "Coordinates of k are in the reciprocal axes of the conventional cell.", "The remaining notes are on the crystal's structure and ground state.", "Sm and Tm are calculated as trivalent, with their 4f electrons held in the core, so those moments and levels are left out. Their PAW files are pslibrary's, regenerated with an added f projector that was set by agreement with VASP.", "Sm's empty 4f level may really lie below the conduction band, and narrow the gap. Tm's empty 4f level may really lie below the conduction band, and narrow the gap.", "The gap in r²SCAN+rVV10 is typically 20 to 30% too narrow, by our tests.", "With spin–orbit coupling a gap in r²SCAN+rVV10 is usually too narrow, so it needn't be nearer the real one than the gap without.", "The ground state's values with spin–orbit coupling are our DFT code's without it, plus the changes that VASP finds in r²SCAN, since our DFT code can't add it with our PAW files that hold 4f electrons in the core."], "caution": "The crystal's structure or ground state is in some doubt; see the notes after the results.", "structure": {"cell": {"a": 7.742, "b": 4.467, "c": 8.503, "beta": 107.65}, "sites": [["K", "1a", 0, 0, 0], ["K", "1e", 0.5, 0.5, 0], ["Sm", "1f", 0, 0.5, 0.5], ["Tm", "1g", 0.5, 0, 0.5], ["Te", "2m", 0.2449, 0, 0.7139], ["Te", "2n", 0.27, 0.5, 0.2898]], "relaxed_in": "r²SCAN+rVV10", "starting_structure": "a calculated one from the Alexandria database"}, "values": {"electron_mass_mₑ": 0.51, "electron_masses_by_direction_mₑ": {"along b": 0.41, "along a": 0.47, "normal to the ab plane": 0.8}, "electron_density_of_states_mass_mₑ": 0.99, "effective_density_of_conduction_states_at_300_K_per_cm3": 2.5e+19, "conduction_bottom_at": "zone-boundary point k = (0.5, 0.5, −0.5)", "distance_to_the_next_conduction_band_eV": 0.03, "hole_mass_mₑ": 0.51, "hole_masses_by_direction_mₑ": {"along a": 0.37, "along b": 0.37, "normal to the ab plane": 2.2}, "hole_density_of_states_mass_mₑ": 1.0, "effective_density_of_valence_states_at_300_K_per_cm3": 2.5e+19, "valence_top_at": "Γ", "distance_to_the_next_valence_band_eV": 0.0}, "ground_state": {"method": "r²SCAN+rVV10", "program": "our DFT code", "energy_above_hull_meV_per_atom": 3, "magnetic_order_without_4f_moments": "none"}, "notes_on_the_results": {"notes": ["The conduction band comes within 0.02 eV of its bottom at Γ too.", "Two bands meet at the valence top, to within 5 meV.", "The remaining notes are on the crystal's structure and ground state.", "The ground state's band edges weren't searched for again with spin–orbit coupling, so its gap with that may be too wide."]}, "run_times": {"this_property": ["Our DFT code, r²SCAN+rVV10 single point with band energies, 6 runs (8 atoms, 32 k-points): from 7 s (bands at 63 k-points) to 28 s (bands at 320 k-points) on 16 vCPUs (Intel Xeon), summing to 92 s.", "BoltzTraP2, band interpolation and Boltzmann transport (8 atoms, 5 bands, 642 irreducible k-points): 57 s on 4 vCPUs (AMD EPYC).", "Together these used 28 vCPU-minutes."]}}